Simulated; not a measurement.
{"formula": "NaAg2MnBr6", "space_group": "R3", "property": "relaxed structure and formation energy", "method": {"name": "r²SCAN+U+rVV10 (U = 1.7 eV on Mn)", "program": "dft", "known_error": "On oxides and halides with a U in our tests, it missed measured formation enthalpies by 0.03 eV per atom and volumes by 2% on average. Its competing phases and elements may have used any of our builds. Put on one zero, their energies agreed within 0.13 meV per atom in nine of ten, but about one magnetic run in fifty ended in another state."}, "notes": ["The hull is built from a list of measured and predicted phases of these elements, in the same method. Most of those were relaxed by a learned potential and then loosely by DFT, which in a few left the potential's cell as it was.", "The energies of the metals with a U, and of O₂, F₂ and Cl₂, each have a shift that is fitted to measured formation enthalpies.", "The states at the Fermi level are averaged over about 0.1 eV.", "A label such as Ag1 counts that element's sites, in the structure's order.", "The formation energy is relative to bcc Na, fcc Ag, Mn's fitted energy and solid Br₂.", "Our list of phases has no other structure of this formula, so none was compared.", "r²SCAN+U+rVV10 can choose the wrong magnetic order, or give one to a crystal that really has none."], "caution": "Some of these results are doubtful; see the notes after them.", "structure": {"cell": {"a": 6.917, "c": 19.168}, "sites": [["Na", "3a", 0, 0, 0], ["Ag", "3a", 0, 0, 0.1846], ["Ag", "3a", 0, 0, 0.6927], ["Mn", "3a", 0, 0, 0.508], ["Br", "9b", 0.0013, 0.3405, 0.7683], ["Br", "9b", 0.0408, 0.6919, 0.2635]], "relaxed_in": "r²SCAN+U+rVV10 (U = 1.7 eV on Mn)", "before_relaxation": {"source": "a calculated one from the Alexandria database", "space_group": "P1", "cell": {"a": 6.877, "b": 7.19, "c": 7.358, "alpha": 89.91, "beta": 63.78, "gamma": 63.82}, "sites": [["Na", "1a", 0, 0, 0], ["Ag", "1a", 0.5901, 0.7342, 0.1362], ["Ag", "1a", 0.5918, 0.1749, 0.6002], ["Mn", "1a", 0.9848, 0.513, 0.5282], ["Br", "1a", 0.1234, 0.5742, 0.77], ["Br", "1a", 0.1393, 0.7278, 0.3036], ["Br", "1a", 0.4805, 0.1336, 0.2965], ["Br", "1a", 0.5229, 0.8683, 0.7939], ["Br", "1a", 0.8295, 0.2891, 0.748], ["Br", "1a", 0.8445, 0.432, 0.2966]]}}, "values": {"formation_energy_eV_per_atom": -0.892, "energy_above_hull_meV_per_atom": 31, "band_gap_eV": 0.0, "states_at_fermi_level_per_eV_per_atom": 0.52, "unenhanced_sommerfeld_coefficient_mJ_per_K2_per_mol_of_atoms": 1.22, "density_g_per_cm3": 4.85, "volume_Å3_per_atom": 26.47, "magnetic_order": "ferromagnetic", "kind_of_order_is_decided_in_this_method": false, "net_moment_μB_per_formula_unit": 4.61, "dimensions_of_bonding": 3, "is_polar": true, "nearest_neighbours_Å": {"Mn–Br": 2.69, "Ag–Br": 2.74, "Na–Br": 2.87}, "neighbours": {"Na": "6 Br (3 at 2.87 and 3 at 3.00 Å) [NaBr₆ octahedron, angles 82 to 100°]", "Ag1": "6 Br (3 at 2.74 and 3 at 2.78 Å) [AgBr₆ octahedron, angles 85 to 93°]", "Ag2": "6 Br (3 at 2.76 and 3 at 2.80 Å) [AgBr₆ octahedron, angles 82 to 95°]", "Mn": "6 Br (3 at 2.69 and 3 at 2.72 Å) [MnBr₆ octahedron, angles 85 to 95°]", "Br1": "1 Mn at 2.69 Å, 2 Ag at 2.76 and 2.78 Å and 1 Na at 3.00 Å", "Br2": "1 Mn at 2.72 Å, 2 Ag at 2.74 and 2.80 Å and 1 Na at 2.87 Å"}, "shortest_distances_of_other_pairs_Å": {"Na–Ag": 3.54, "Ag–Mn": 3.54}, "lowest_mixture_of_other_formulas": [{"formula": "Ag3Br4", "space_group": "C2/m", "share_of_atoms": 0.467, "formation_energy_eV_per_atom": -0.397, "structure_is_by_analogy": true}, {"formula": "MnBr2", "space_group": "P-3m1", "share_of_atoms": 0.3, "formation_energy_eV_per_atom": -1.259, "structure_is_from": "the Materials Project"}, {"formula": "NaBr", "space_group": "Fm-3m", "share_of_atoms": 0.2, "formation_energy_eV_per_atom": -1.8, "structure_is_from": "the Materials Project"}, {"formula": "Br2", "share_of_atoms": 0.033}], "energy_above_that_mixture_meV_per_atom": 31}, "notes_on_the_results": {"notes": ["DFT reaches this structure both by itself and after a learned potential has taken the relaxation's first steps. No distortion of lower symmetry was looked for, except any that an order of spins or orbitals brings, so the crystal may be unstable against one.", "The crystal's relaxation began in space group P1 with 10 atoms in the primitive cell, and ended within 0.03 Å of the higher symmetry of space group R3.", "Through its 6 Br, Na shares a face with 1 Ag, edges with 3 Ag, and corners with 3 Ag and 6 Mn. Through its 6 Br, Ag1 shares a face with 1 Na, edges with 3 Mn, and corners with 3 Na and 6 Ag (Ag–Br–Ag 130 to 140°). Through its 6 Br, Ag2 shares a face with 1 Mn, edges with 3 Na, and corners with 6 Ag (Ag–Br–Ag 130 to 140°) and 3 Mn. Through its 6 Br, Mn shares a face with 1 Ag, edges with 3 Ag, and corners with 6 Na and 3 Ag.", "The magnetic order is undecided, since the lowest states are too close to rank with confidence.", "Occupations of the d shells' natural orbitals, out of 1 for each spin, with U = 1.7 eV on Mn: Mn, majority 1.00 × 3, 0.99 × 2 and minority 0.10 × 2, 0.02 × 3.", "The electrons with a U may settle in several states, and this is the lowest that a search found in this cell.", "The crystal comes out as a metal with its U, which suits insulators: a U favours moments, and an order of charges or orbitals that would open a gap can be missed."]}, "run_times": {"relaxation_and_ground_state": ["The learned potential PET-OMat, first guess at the structure, which DFT may not use (10 atoms): 12 s on 4 vCPUs (AMD EPYC).", "r²SCAN+U+rVV10 single point, 21 runs (spin-polarised): from 11 s (10 atoms, 36 k-points) to 35 s (20 atoms, 40 k-points, light settings) on 16 vCPUs, summing to 6.6 min.", "r²SCAN+U+rVV10 single point, 2 runs (10 atoms, 3×3×3 k-mesh, spin-polarised, light settings): 15 to 17 s each on 4 vCPUs (Intel Xeon).", "r²SCAN+U+rVV10 search for the lowest filling of the orbitals, 3 runs (10 atoms, 12 k-points, spin-polarised, light settings): 23 to 40 s each on 4 vCPUs (Intel Xeon), summing to 1.7 min.", "r²SCAN+U+rVV10 relaxation, 9 runs (spin-polarised): from 19 s (10 atoms, 60 k-points, 2 steps) to 3.1 min (20 atoms, 96 k-points, 7 steps) on 16 vCPUs, summing to 14 min.", "r²SCAN+U+rVV10 single point with band energies, 2 runs (10 atoms, 392 k-points, spin-polarised): 90 s (bands at 51 k-points) and 2.0 min (bands at 484 k-points) on 16 vCPUs (Intel Xeon).", "Together these used 6.6 vCPU-hours."]}}